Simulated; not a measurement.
{"formula": "La12Cu5In", "space_group": "Immm", "property": "electric field gradients and quadrupole couplings", "method": {"name": "r²SCAN", "program": "dft", "known_error": "In our tests on 74 crystals, none a known magnet or with a U, 83 quadrupole couplings lay typically 10% from the measured ones, but small ones can be far off, and in four salts with nearly degenerate d orbitals Fe's Mössbauer splittings were mostly 1.6 to 3 times too large."}, "notes": ["The gradients are for atoms at rest. Vzz is the tensor's principal value of largest size. A coupling is the size of eQVzz/h, for the isotope's tabulated quadrupole moment Q (Stone, IAEA, INDC(NDS)-0833, 2021). A site's number counts its element's sites in the structure's order.", "Spin–orbit coupling is left out, which can move the gradients at and beside In. In our tests it moved some heavy elements' by next to nothing, and Bi's in Bi₂Se₃ by over half.", "At La1, La2, La3 and In, a coarser mesh of k-points may change the gradient by up to a quarter, or by 0.04 × 10²¹ V/m² where it is small.", "The gradients are those of the magnetic state, whose order, uneven filling of the orbitals or slight distortion can give a site a gradient or an asymmetry that the structure's symmetry forbids. Where it makes a site's atoms differ, the largest is given. An NQR line leaves out the hyperfine field of that order, which would split it."], "caution": "Some of these results are doubtful; see the notes after them.", "values": {"sites": {"La1": {"Vzz_1e21_V_per_m2": 9.9, "asymmetry": 0.74, "isotope": "139La", "quadrupole_coupling_size_MHz": 49.3, "highest_NQR_line_MHz": 9.96}, "La2": {"Vzz_1e21_V_per_m2": -8.33, "asymmetry": 0.37, "isotope": "139La", "quadrupole_coupling_size_MHz": 41.5, "highest_NQR_line_MHz": 8.77}, "La3": {"Vzz_1e21_V_per_m2": -6.63, "asymmetry": 0.63, "isotope": "139La", "quadrupole_coupling_size_MHz": 33.0, "highest_NQR_line_MHz": 6.77}, "Cu1": {"Vzz_1e21_V_per_m2": -2.53, "asymmetry": 0.39, "Vzz_axis": "along a", "isotope": "63Cu", "quadrupole_coupling_size_MHz": 13.4, "highest_NQR_line_MHz": 6.88}, "Cu2": {"Vzz_1e21_V_per_m2": 0.62, "asymmetry": 0.65, "Vzz_axis": "along c", "isotope": "63Cu", "quadrupole_coupling_size_MHz": 3.28, "highest_NQR_line_MHz": 1.75}, "Cu3": {"Vzz_1e21_V_per_m2": 5.9, "asymmetry": 0.1, "Vzz_axis": "along a", "isotope": "63Cu", "quadrupole_coupling_size_MHz": 31.4, "highest_NQR_line_MHz": 15.7}, "In": {"Vzz_1e21_V_per_m2": -4.33, "asymmetry": 0.09, "isotope": "115In", "quadrupole_coupling_size_MHz": 80.8, "highest_NQR_line_MHz": 13.5}}}, "structure": {"cell": {"a": 9.473, "b": 10.221, "c": 11.167}, "sites": [["La", "8l", 0, 0.1869, 0.2154], ["La", "8m", 0.307, 0, 0.3246], ["La", "8n", 0.2922, 0.1813, 0], ["Cu", "2a", 0, 0, 0], ["Cu", "4g", 0, 0.3608, 0], ["Cu", "4j", 0.5, 0, 0.1158], ["In", "2c", 0.5, 0.5, 0]], "relaxed_in": "r²SCAN", "starting_structure": "a calculated one from the Alexandria database"}, "ground_state": {"method": "r²SCAN", "program": "dft", "energy_above_hull_meV_per_atom": 29, "magnetic_order": "ferromagnetic", "kind_of_order_is_decided_in_this_method": false}, "notes_on_the_results": {"notes": ["At Cu2, a coarser mesh of k-points changes the gradient by 6%.", "By Löwdin's projections, Cu1's d orbitals hold 9.70 electrons, and dxy + dx²−y² − (dxz + dyz)/2 − dz² is −0.01, with z along the axis of Vzz; Cu2's d orbitals hold 9.65 electrons, and dxy + dx²−y² − (dxz + dyz)/2 − dz² is +0.03, with z along the axis of Vzz; Cu3's d orbitals hold 9.66 electrons, and dxy + dx²−y² − (dxz + dyz)/2 − dz² is +0.02, with z along the axis of Vzz. These counts move charge from anions to cations, so they compare only between sites with like neighbours, and to about 0.03 electron. A positive imbalance makes Vzz more positive, but uneven p orbitals, which aren't counted, often outweigh it.", "The remaining notes are on the crystal's structure and ground state.", "DFT often gives a metal weak moments that the real one lacks, so this one's may not be real."]}, "run_times": {"this_property": ["r²SCAN single point with electric field gradients, 2 runs (18 atoms, spin-polarised): 3.1 min (192 k-points) and 3.3 min (7×7×7 k-mesh) on 16 vCPUs (Intel Xeon).", "r²SCAN single point (18 atoms, 192 k-points, spin-polarised): 1.7 min on 16 vCPUs (AMD EPYC).", "Together these used 2.2 vCPU-hours."]}}